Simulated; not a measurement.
{"formula": "Ba8IrCu2", "space_group": "C2/m", "property": "Bader charges", "method": {"name": "r²SCAN+rVV10, with Bader's analysis of the density", "program": "our DFT code", "known_error": "In our tests on over 100 crystals, our DFT code's and VASP's mean charges of an element differed by 0.01 e in the median, and by about 0.3 e at most, in perchlorates, where our DFT code's match a calculation with all the electrons."}, "notes": ["Sites are numbered by element in the order of the structure's list, and are given only where an element's atoms differ by 0.05 e or more.", "A Bader charge is not an oxidation state: in a salt it's usually smaller, and in an alloy it also counts how the atoms share the space.", "Our own script averages the atoms' charges, and gives any maximum of the density on a bond between two like atoms of a non-metal or metalloid to those atoms.", "Electrons between the atoms, as in an electride, count as an atom's unless the density has a maximum there.", "The values leave out spin–orbit coupling.", "The remaining notes are on the crystal's structure and ground state.", "r²SCAN+rVV10 can give a metal moments that are too large, or that the real one lacks, and can choose the wrong order."], "caution": "The crystal's structure or ground state is in some doubt; see the notes after the results.", "values": {"mean_charges_e": {"Ba": 0.58, "Ir": -2.09, "Cu": -1.26}, "charges_of_unlike_sites_e": {"Ba1": 0.61, "Ba2": 0.39, "Ba3": 0.65}, "mean_basin_volumes_Å3": {"Ba": 51.8, "Ir": 43.2, "Cu": 38.2}}, "structure": {"cell": {"a": 14.819, "b": 8.532, "c": 8.451, "beta": 88.89}, "sites": [["Ba", "4i", 0.1946, 0, 0.1084], ["Ba", "4i", 0.2848, 0, 0.5902], ["Ba", "8j", 0.0356, 0.2434, 0.7532], ["Ir", "2a", 0, 0, 0], ["Cu", "4i", 0.0794, 0, 0.461]], "relaxed_in": "r²SCAN+rVV10", "starting_structure": "a calculated one from the Alexandria database"}, "ground_state": {"method": "r²SCAN+rVV10", "program": "our DFT code", "energy_above_hull_meV_per_atom": 70, "magnetic_order": "ferromagnetic", "kind_of_order_is_decided_in_this_method": false}, "notes_on_the_results": {"notes": ["The remaining notes are on the crystal's structure and ground state.", "The magnetic order is undecided, since the lowest states are too close to rank with confidence."]}, "run_times": {"this_property": ["Our DFT code, r²SCAN+rVV10 single point with Bader charges (11 atoms, 180 k-points, spin-polarised): 2.6 min on 16 vCPUs (AMD EPYC)."]}}